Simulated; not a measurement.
{"formula": "WTeO6", "space_group": "P2_1/c", "property": "electric field gradients and quadrupole couplings", "method": {"name": "r²SCAN", "program": "dft", "known_error": "In our tests on 74 crystals, 83 quadrupole couplings of various elements lay typically 10% from the measured ones, and within 25% four times in five, though small ones can be far off."}, "notes": ["The gradients are for atoms at rest. Vzz is the tensor's principal value of largest size. A coupling is the size of eQVzz/h, for the isotope's tabulated quadrupole moment Q (Stone, IAEA, INDC(NDS)-0833, 2021). A site's number counts its element's sites in the structure's order.", "Spin–orbit coupling is left out, which can move the gradients at and beside W and Te. In our tests it moved some heavy elements' by next to nothing, and Bi's in Bi₂Se₃ by over half.", "We haven't compared a gradient at W with measurement, so the known error doesn't cover it.", "The remaining notes are on the crystal's structure and ground state.", "The gap in r²SCAN is typically 20 to 30% too narrow, by our tests."], "values": {"sites": {"W": {"Vzz_1e21_V_per_m2": -2.01, "asymmetry": 0.3}, "Te": {"Vzz_1e21_V_per_m2": -1.01, "asymmetry": 0.7}, "O1": {"Vzz_1e21_V_per_m2": 11.9, "asymmetry": 0.03, "Vzz_axis": "towards a neighbouring Te", "isotope": "17O", "quadrupole_coupling_size_MHz": 7.39, "highest_NQR_line_MHz": 2.22}, "O2": {"Vzz_1e21_V_per_m2": 11.8, "asymmetry": 0.02, "Vzz_axis": "towards a neighbouring Te", "isotope": "17O", "quadrupole_coupling_size_MHz": 7.28, "highest_NQR_line_MHz": 2.18}, "O3": {"Vzz_1e21_V_per_m2": 12.0, "asymmetry": 0.02, "Vzz_axis": "towards a neighbouring Te", "isotope": "17O", "quadrupole_coupling_size_MHz": 7.41, "highest_NQR_line_MHz": 2.22}}}, "structure": {"cell": {"a": 5.104, "b": 5.261, "c": 8.939, "beta": 124.81}, "sites": [["W", "2a", 0, 0, 0], ["Te", "2d", 0.5, 0, 0.5], ["O", "4e", 0.1543, 0.0154, 0.2499], ["O", "4e", 0.2486, 0.7044, 0.0481], ["O", "4e", 0.347, 0.203, 0.0471]], "relaxed_in": "r²SCAN", "starting_structure": "a calculated one from the Materials Project"}, "ground_state": {"method": "r²SCAN", "program": "dft", "energy_above_hull_meV_per_atom": 25, "magnetic_order": "none"}, "notes_on_the_results": {"notes": ["By Löwdin's projections, O1's p orbital along the axis of Vzz holds 1.48 electrons, and the two across it 1.76 each on average; O2's p orbital along the axis of Vzz holds 1.48 electrons, and the two across it 1.75 each on average; O3's p orbital along the axis of Vzz holds 1.48 electrons, and the two across it 1.76 each on average. These counts move charge from anions to cations, so they compare only between sites with like neighbours, and to about 0.03 electron. In our tests such counts followed large changes of a gradient, but not always those of about 10%."]}, "run_times": {"this_property": ["r²SCAN single point with electric field gradients (16 atoms, 200 k-points): 6 s on 16 vCPUs (AMD EPYC).", "r²SCAN single point (16 atoms, 200 k-points): 10 s on 16 vCPUs (AMD EPYC).", "Together these used 4.3 vCPU-minutes."]}}